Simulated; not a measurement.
{"formula": "Ba2TbNbO6", "space_group": "I4/m", "property": "electronic permittivity and Born charges", "method": {"name": "HSE06 perturbation theory, with the ions held, on the structure from r²SCAN", "program": "our DFT code", "known_error": "In our tests of HSE06 on 19 crystals without moments, the electronic permittivity was typically 2% from the measured one, and at worst 35% too low, but no tested crystal had 4f in the core."}, "notes": ["The indices and the reflectance, at normal incidence, hold well below the gap and above the vibrations, and the polarisability is by Clausius and Mossotti's relation. A single permittivity is a mean over directions, and the single index and the reflectance follow from the mean electronic permittivity. The principal indices are listed lowest first, and the birefringence is their spread.", "Tensors have x along a and y in the plane of a and b, and a Born tensor is that of the atom at its site's listed position, with a row for each direction of the field. An element's sites are numbered in the structure's order.", "The structure's stability wasn't tested in HSE06.", "The remaining notes are on the crystal's structure and ground state.", "Tb is calculated as trivalent, with its 4f electrons held in the core, so their moment and levels are left out. Its PAW file is pslibrary's, regenerated with an added f projector that was set by agreement with VASP.", "Tb's filled 4f level can really lie above the anions' bands, and narrow the gap greatly.", "The gap in r²SCAN is usually too narrow, unless a real 4f level lies inside it."], "structure": {"cell": {"a": 5.975, "c": 8.518}, "sites": [["Ba", "4d", 0, 0.5, 0.25], ["Tb", "2a", 0, 0, 0], ["Nb", "2b", 0, 0, 0.5], ["O", "4e", 0, 0, 0.2651], ["O", "8h", 0.2343, 0.2967, 0]], "relaxed_in": "r²SCAN", "starting_structure": "a measured one from the Crystallography Open Database"}, "values": {"electronic_permittivity": 4.23, "refractive_index": 2.06, "principal_refractive_indices": [2.052, 2.052, 2.064], "birefringence": 0.013, "reflectance_below_the_gap": 0.119, "electronic_polarisability_Å3_per_formula_unit": 18.8, "electronic_permittivity_tensor": [[4.21, 0, 0], [0, 4.21, 0], [0, 0, 4.26]], "born_charges_e": [{"site": "Ba", "mean": 2.71, "tensor": [[2.67, -0.03, 0], [0.03, 2.67, 0], [0, 0, 2.8]]}, {"site": "Tb", "mean": 4.77, "tensor": [[4.76, 0.21, 0], [-0.21, 4.76, 0], [0, 0, 4.8]]}, {"site": "Nb", "mean": 6.79, "tensor": [[6.8, -0.04, 0], [0.04, 6.8, 0], [0, 0, 6.78]]}, {"site": "O1", "mean": -2.83, "tensor": [[-1.91, -0.01, 0], [0.01, -1.91, 0], [0, 0, -4.66]]}, {"site": "O2", "mean": -2.84, "tensor": [[-3.47, -1.36, 0], [-1.32, -3.07, 0], [0, 0, -1.97]]}]}, "ground_state": {"method": "r²SCAN", "program": "our DFT code", "energy_above_hull_meV_per_atom": 0, "magnetic_order_without_4f_moments": "none"}, "notes_on_the_results": {"notes": ["The field's first k-mesh was too coarse, so HSE06's response is from a finer one."]}, "run_times": {"this_property": ["Our DFT code, HSE06 single point (10 atoms, 16 k-points): 22 s on 16 vCPUs (AMD EPYC).", "Our DFT code, HSE06 DFPT permittivity and Born charges with their ground state, 2 runs (10 atoms): 2.9 min (16 k-points) and 10 min (4×4×4 k-mesh, 4×4×4 k-mesh for the field's response in a reduced basis, 288-point k-mesh for the sum of the electric susceptibility, 2×2×2 k-mesh for the exact exchange in that response) on 16 vCPUs (AMD EPYC).", "Together these used 3.6 vCPU-hours."]}}